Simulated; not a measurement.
{"formula": "BaLa2Fe2O7", "space_group": "I4/mmm", "property": "phonon spectrum", "method": {"name": "harmonic phonons by finite displacements in r²SCAN+U", "program": "Our DFT code for the forces and phonopy 4.13 for the dynamical matrices, with our own scripts for the force constants, their interpolation and the sums", "known_error": "In our tests of r²SCAN, 11 of 136 crystals with a measured structure had an imaginary mode, and in 7 crystals whose lowest mode was at 20i to 73i cm⁻¹, VASP's lay within 9 cm⁻¹ of it. Those tests had phonopy's usual interpolation, and not this one, which hasn't been tested against measurement. It's least sure for the softest sound waves, which it can make too stiff or too soft, above all in layers, chains or molecules."}, "notes": ["The force constants are from frozen waves at 5 distinct wavevectors, on a superlattice that is at least 7 Å across.", "Its magnetic state has less symmetry than its space group, as has any distortion that comes with it, which can split modes, and where it makes two kinds of one named point, the softer is listed.", "The LO–TO splitting is from Born charges and ε∞ found by perturbation theory in our DFT code with PBEsol+U, on the crystal as relaxed in PBEsol+U, with a U of 3.5 eV on Fe, so the longitudinal modes and the highest frequency are less sure than the rest.", "The optical frequencies at Γ are without the shift of the longitudinal modes.", "The zone's boundary is listed only where a wave doubles the cell.", "A negative frequency is an imaginary one.", "Wavevectors q are in the reciprocal axes of the conventional cell.", "The remaining notes are on the crystal's structure and ground state.", "In our tests on oxides, the gap in r²SCAN with a U missed measured ones by 0.5 eV on average, and was about as often too wide as too narrow.", "r²SCAN+U can choose the wrong magnetic order, or give one to a crystal that really has none."], "caution": "Some of these results are doubtful; see the notes after them.", "structure": {"cell": {"a": 3.945, "c": 20.737}, "sites": [["Ba", "2a", 0, 0, 0], ["La", "4e", 0, 0, 0.1821], ["Fe", "4e", 0, 0, 0.4043], ["O", "2b", 0, 0, 0.5], ["O", "4e", 0, 0, 0.2946], ["O", "8g", 0, 0.5, 0.1055]], "relaxed_in": "r²SCAN+U (U = 2.5 eV on Fe)", "starting_structure": "a calculated one from the Materials Project"}, "values": {"has_imaginary_modes": true, "most_imaginary_frequency_cm-1": -67, "most_imaginary_at": "q = (1/2, 1/2, 0)", "highest_frequency_cm-1": 692, "optical_frequencies_at_gamma_cm-1": [70, 70, 85, 85, 128, 128, 129, 155, 156, 168, 183, 207, 207, 226, 250, 250, 256, 273, 285, 289, 289, 309, 310, 312, 313, 418, 485, 508, 556, 556, 557, 557, 601], "highest_longitudinal_frequency_at_gamma_cm-1": 630, "frequencies_at_zone_boundary_cm-1": {"q = (1/2, 1/2, 0)": [-67, -36, 52, 71, 102, 117, 119, 149, 151, 152, 157, 171, 184, 190, 207, 233, 239, 244, 264, 332, 335, 345, 345, 361, 362, 366, 372, 378, 378, 448, 450, 471, 484, 494, 683, 692], "q = (0, 0, 1)": [50, 50, 55, 55, 84, 84, 92, 94, 126, 126, 151, 151, 157, 201, 212, 212, 228, 249, 249, 271, 287, 289, 289, 310, 310, 312, 312, 416, 473, 479, 555, 555, 557, 557, 582, 616], "q = (1/2, 0, 1/2)": [87, 87, 94, 95, 97, 102, 119, 122, 141, 149, 166, 179, 198, 210, 240, 243, 245, 255, 283, 287, 300, 311, 318, 340, 345, 367, 377, 388, 444, 477, 478, 495, 541, 544, 624, 645]}, "dispersion_cm-1": {"(ζ, 0, 0)": {"ζ = 0": [0, 0, 0, 70, 70, 85, 88, 128, 129, 155, 156, 168, 183, 183, 207, 208, 226, 250, 250, 256, 273, 285, 289, 289, 310, 312, 313, 418, 443, 485, 508, 556, 556, 557, 601, 630], "ζ = 1/2*": [86, 87, 95, 95, 96, 103, 120, 122, 135, 161, 166, 179, 183, 223, 240, 240, 243, 259, 273, 296, 297, 311, 319, 340, 345, 365, 379, 386, 445, 470, 489, 490, 541, 544, 624, 645], "ζ = 1": [50, 50, 55, 55, 84, 84, 92, 94, 126, 126, 151, 151, 157, 201, 212, 212, 228, 249, 249, 271, 287, 289, 289, 310, 310, 312, 312, 416, 473, 479, 555, 555, 557, 557, 582, 616]}, "(ζ, ζ, 0)": {"ζ = 0": [0, 0, 0, 70, 70, 85, 88, 128, 129, 155, 156, 168, 183, 183, 207, 208, 226, 250, 250, 256, 273, 285, 289, 289, 310, 312, 313, 418, 443, 485, 508, 556, 556, 557, 601, 630], "ζ = 1/4*": [67, 77, 81, 87, 94, 103, 109, 126, 136, 149, 151, 201, 203, 213, 232, 237, 248, 257, 258, 277, 287, 299, 315, 323, 333, 357, 383, 388, 430, 479, 484, 499, 506, 508, 657, 667], "ζ = 1/2": [-67, -36, 52, 71, 102, 117, 119, 149, 151, 152, 157, 171, 184, 190, 207, 233, 239, 244, 264, 332, 335, 345, 345, 361, 362, 366, 372, 378, 378, 448, 450, 471, 484, 494, 683, 692]}, "(0, 0, ζ)": {"ζ = 0": [0, 0, 0, 70, 70, 85, 85, 127, 128, 145, 155, 156, 169, 183, 207, 207, 226, 250, 250, 273, 285, 289, 289, 309, 310, 312, 313, 418, 458, 485, 556, 556, 557, 557, 573, 607], "ζ = 1/2*": [29, 29, 48, 66, 66, 84, 84, 127, 127, 130, 153, 153, 160, 195, 210, 210, 227, 250, 250, 272, 286, 289, 289, 310, 310, 312, 312, 417, 464, 483, 555, 556, 557, 557, 578, 612], "ζ = 1": [50, 50, 55, 55, 84, 84, 92, 94, 126, 126, 151, 151, 157, 201, 212, 212, 228, 249, 249, 271, 287, 289, 289, 310, 310, 312, 312, 416, 473, 479, 555, 555, 557, 557, 582, 616]}}, "density_of_states": {"bin_width_cm-1": 40, "percent_of_modes": [0, 6, 12, 11, 6, 9, 10, 9, 8, 6, 2, 5, 7, 3, 0, 2, 3, 1], "percent_imaginary": 0.4}, "mean_frequency_cm-1": null, "zero_point_energy_meV_per_atom": null, "vibrational_entropy_J_per_K_mol_atoms": null, "isochoric_heat_capacity_J_per_K_mol_atoms": null}, "ground_state": {"method": "r²SCAN+U", "program": "our DFT code", "energy_above_hull_meV_per_atom": 0, "magnetic_order": "antiferromagnetic"}, "notes_on_the_results": {"notes": ["For the interpolation, each force constant, apart from the dipoles' part, which is summed by Ewald's method, is shared among its pair's periodic images, with weights that fall as the seventh power of their distance, and the shares are then adjusted to meet Born and Huang's conditions of rotational invariance and zero stress. That leaves the modes at the superlattice's own wavevectors as they were calculated.", "There are imaginary modes at 2 of the 5 wavevectors that were calculated. The lowest calculated mode is 67i cm⁻¹ at q = (1/2, 1/2, 0). It has 64% of its kinetic energy on O and 34% on La, and moves the atoms mostly perpendicular to c. O moves furthest. So the crystal would distort at 0 K, unless zero-point motion prevents it. Heat can make such a structure stable, which harmonic phonons can't show.", "The sums over the modes don't count as values, since they need every mode to be real. With every imaginary mode, which is 0.4% of all, taken as a real one of the same size, the sums over the zone give a mean frequency of 283 cm⁻¹, a zero-point energy of 52.7 meV per atom, and at 298 K an entropy of 24.3 and a heat capacity of 20.8 J/(K·mol of atoms). The lowest gap in the spectrum runs from 557 to 573 cm⁻¹.", "The forces are those of its calculated antiferromagnetic order at 0 K.", "The dispersion's lines are in the reciprocal axes of the conventional cell, and run from Γ up to the wave that doubles the primitive cell. A point with * is interpolated, which is least sure for the lowest branches, and can make a real mode imaginary, or an imaginary one real. At ζ = 0 the longitudinal modes have their shift for that direction. On a superlattice under 10 Å across, a low mode with * can be off by half or more, as one was in our test of HfVGe. The moments make some equivalent directions unlike. Each line is only one of those, and its indices don't say which."]}, "run_times": {"this_property": ["Our DFT code, r²SCAN+U single point, 54 runs (spin-polarised): from 11 s (24 atoms, 60 k-points) to 74 s (48 atoms, 30 k-points) on 16 vCPUs, summing to 40 min.", "Our DFT code, PBEsol+U single point (24 atoms, 32 k-points, spin-polarised): 19 s on 4 vCPUs (AMD EPYC).", "Our DFT code, PBEsol+U single point (24 atoms, 128 k-points, spin-polarised): 14 s on 16 vCPUs (AMD EPYC).", "Our DFT code, PBEsol+U relaxation (24 atoms, 32 k-points, spin-polarised, 6 steps): 17 s on 16 vCPUs (AMD EPYC).", "Our DFT code, PBEsol+U single point with band energies, 3 runs (24 atoms, 128 k-points, spin-polarised): from 17 s (bands at 10 k-points) to 25 s (bands at 57 k-points) on 16 vCPUs (AMD EPYC), summing to 61 s.", "Our DFT code, PBEsol+U DFPT permittivity and Born charges with their ground state (24 atoms, 48 k-points, 192-point k-mesh for the field's response in a reduced basis, spin-polarised): 8.8 min on 16 vCPUs (AMD EPYC).", "phonopy, phonon spectrum and thermal properties from given force constants (12 atoms): 3 s on 4 vCPUs (AMD EPYC).", "phonopy, phonon spectrum and thermal properties from given force constants (12 atoms): 26 s on 1 vCPU (Intel Xeon).", "phonopy, phonon density of states from given force constants (12 atoms): 10 s on 1 vCPU (Intel Xeon).", "phonopy, phonon dispersion from given force constants (12 atoms): 1 s on 1 vCPU (Intel Xeon).", "Together these used 13 vCPU-hours."]}}